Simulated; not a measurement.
{"formula": "InPSe2S2", "space_group": "P1", "property": "band gap under pressure", "method": {"name": "r²SCAN+rVV10, from cells of slightly less and more volume with the shape and atoms relaxed, at 0 K", "program": "dft", "known_error": "In our tests of r²SCAN on nine mostly stiff crystals without moments, the gap's dE/d ln V was on average 1.0 eV from the measured one and its dE/dP 7 meV per GPa, though a soft crystal's error per GPa can be many times that."}, "notes": ["The remaining notes are on the crystal's structure and ground state.", "The gap in r²SCAN+rVV10 is typically 20 to 30% too narrow, by our tests."], "caution": "Some of these results are doubtful; see the notes after them.", "structure": {"cell": {"a": 5.8, "b": 5.795, "c": 6.107, "alpha": 117.2, "beta": 117.61, "gamma": 90.2}, "sites": [["In", "1a", 0, 0, 0], ["P", "1a", 0.7652, 0.2468, 0.4999], ["Se", "1a", 0.4376, 0.8716, 0.249], ["Se", "1a", 0.6257, 0.5631, 0.7462], ["S", "1a", 0.1092, 0.1698, 0.7384], ["S", "1a", 0.8394, 0.3673, 0.2664]], "relaxed_in": "r²SCAN+rVV10", "starting_structure": "a calculated one from the Open Quantum Materials Database"}, "values": {"gap_slope_with_pressure_meV_per_GPa": -81.3, "gap_slope_with_log_volume_eV": 1.98, "least_direct_gap_slope_with_log_volume_eV": 0.41, "hydrostatic_bulk_modulus_GPa": 24.3}, "ground_state": {"method": "r²SCAN+rVV10", "program": "dft", "energy_above_hull_meV_per_atom": 26, "band_gap_eV": 2.22, "magnetic_order": "none"}, "notes_on_the_results": {"notes": ["With 2% less and more volume (steps of 0.02 in ln V), and the shape and atoms relaxed, the pressure changes by +0.52 and −0.46 GPa, which is a bulk modulus of 24.3 GPa. Each 1% of volume changes a by 0.45%, b by 0.47% and c by 0.20%, and the angles too.", "The r²SCAN+rVV10 gap changes by −39 meV when squeezed and by +40 meV when stretched, so dE/d ln V is 1.98 eV and dE/dP is −81.3 meV per GPa.", "The least direct gap changes by −7 meV when squeezed and by +10 meV when stretched, so its dE/d ln V is 0.41 eV and its dE/dP is −16.9 meV per GPa.", "A slope of under 1 eV in the volume is within the method's error, so even its sign is unsure."]}, "run_times": {"this_property": ["r²SCAN+rVV10 relaxation in a fixed cell, 11 runs (6 atoms, 294 k-points): from 21 s (3 steps) to 57 s (5 steps) on 16 vCPUs (AMD EPYC), summing to 6.2 min.", "r²SCAN+rVV10 single point with band energies, 3 runs (6 atoms, 4×4×4 k-mesh, bands at 120 k-points): 20 to 29 s each on 4 vCPUs (AMD EPYC), summing to 71 s.", "Together these used 1.7 vCPU-hours."]}}